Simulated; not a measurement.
{"property": "adsorption energy", "adsorbate": "CCTBA", "adsorbate_name": "dicobalt hexacarbonyl tert-butylacetylene", "adsorbate_formula": "C12H10Co2O6", "surface": "bare MgO(100)", "series": ["Adsorption of CCTBA on bare oxides, changing the oxide"], "definition": "The energy of the slab with one adsorbate, less those of the relaxed clean slab and the free adsorbate, so that a negative one means binding. It has no zero-point, thermal or spin–orbit term.", "method": "Plane-wave PAW DFT, with a dipole correction and Gaussian smearing of 0.01 eV, extrapolated to none. r²SCAN+rVV10 relaxed the slabs at a cutoff of 570 eV with the Γ point. rev-vdW-DF2, RPBE-D3, HSE06-D3 and ωB97M-V are self-consistent single points on those structures, at 510 eV (570 for ωB97M-V). D3 is the dftd3 library's, with zero damping for RPBE and Becke–Johnson damping for HSE06. The free adsorbate is in a box, at Γ, relaxed from a conformer that the learned potential OrbMol chose. The DFT code's cutoffs are the middle of a smooth edge, and its single points have its search for lower electronic states. The slab's runs have no spin, and that with the adsorbate was tested for a magnetic state.", "slab": "The slab was cut from the bulk crystal, with 3 planes, of which the lowest is held. Its back is bare and relaxed. Its cell has 48 Mg and 48 O, and one adsorbate on one side, which is 0.71 per nm².", "search": "The learned potential PET-MAD with D3 and another learned potential proposed poses from 240 starts and 64 further moves. DFT took a few steps in 14 trials, and went on to relax 4. The search was for the whole molecule, and didn't look for its reactions, whose products may lie much lower. A further search with PET-MAD, from 80 more starts, let the molecule's ligands slip on its metal, and DFT's trials include its best whole poses. Starts were put in contact, so a barrier may lie between the gas and a structure here.", "known_errors": "Against 25 measured energies of small molecules on bare MgO, TiO₂ and ZnO, r²SCAN+rVV10 passed our check. It missed them by 0.12 eV on average (20% of their mean), always binding too strongly, and changes between like cases by 0.08 eV (23%). The other methods' errors in the energies were 9% in rev-vdW-DF2, 17% in RPBE-D3, 24% in HSE06-D3 and 19% in ωB97M-V. None of those adsorbates had Co, so this case counts as unchecked. In 76 adsorptions of molecules on silicon and, less often, its oxide and nitride, mostly weak ones, the mean differences from our values corrected to CCSD(T) were 8% (0.05 eV) for r²SCAN+rVV10, 10% for rev-vdW-DF2, 12% for ωB97M-V, 15% for RPBE-D3 and 17% for HSE06-D3. In 70 random cases, two searches that were at least as thorough as this one differed by over 0.05 eV in five (by up to 1.2 eV, or about 50%), and in a sixth only one of them found a minimum with the molecule whole. So a lower structure is missed in a few per cent or more. In 25 cases, 1.3 to 2 times the area moved the energy by 0.02 eV on average (1%), and 0.19 at most. In 27 cases on nine crystalline faces, a slab half as thick again moved it by 0.01 eV on average (1%) and 0.08 at most, but on rutile TiO₂(110) the thickness moved it by up to 0.3 eV (12%).", "adsorption_energy_eV": {"r²SCAN+rVV10": -1.04, "rev-vdW-DF2": -0.78, "RPBE-D3": -1.07, "HSE06-D3": -1.4, "ωB97M-V": -1.03}, "agreement": "The 5 functionals agree on the sign. They span 0.62 eV, or 60% of r²SCAN+rVV10's value.", "log10_of_the_desorption_rate_per_s": {"about": "Only an estimate, which takes the binding energy for the barrier. Its prefactor of 1e16 per second is assumed, and could be off by two or three powers of ten. Each 0.1 eV of error in the energy is about another, and r²SCAN+rVV10 mostly binds too strongly, so the true rate is probably higher, and may lie outside the range. A reaction may come first.", "150 °C": {"r²SCAN+rVV10": 4, "range_over_the_functionals": [-1, 7]}, "300 °C": {"r²SCAN+rVV10": 7, "range_over_the_functionals": [4, 9]}}, "in_r²SCAN+rVV10": {"geometry": {"about": "A bond here is a distance within 0.4 Å of the sum of two covalent radii, or 0.3 Å with H, and a partial one within about 0.7 Å.", "binding": "Its O is near enough to the surface's Mg for a long or partial bond.", "bonds_to_the_surface": {"adsorbate O (which had bonds to 1 C) to surface Mg (which had bonds to 5 O)": {"ang": [2.48], "bond_index_ICOBI": [0.05]}}, "height_of_its_lowest_O_over_the_outermost_Mg_and_O_ang": 2.49, "its_most_changed_bonds_free_and_adsorbed_ang": {"C–H": [[1.078, 1.101], [1.091, 1.094], [1.092, 1.094], [1.09, 1.091]], "Co–C": [[1.784, 1.767], [1.965, 1.98], [1.966, 1.979], [1.944, 1.955]], "Co–Co": [[2.445, 2.456]]}, "largest_move_in_the_slab_but_for_H_ang": {"Mg": 0.04}, "shortest_distance_to_its_periodic_images_ang": 4.66}, "parts_of_the_energy_eV": {"straining_the_slab": 0.05, "straining_the_adsorbate": 0.05, "between_its_periodic_images_without_the_slab": -0.03, "joining_the_two_in_those_shapes": -1.11}, "rVV10's_term_within_the_whole_eV": -0.65, "bader_charges_e": {"net_on_the_adsorbate's_atoms": -0.16, "at_its_closest_bonds_before_and_after": {"adsorbate O (which had bonds to 1 C)": [-1.19, -1.24], "surface Mg (which had bonds to 5 O)": [1.74, 1.75]}}, "dipole_of_the_free_adsorbate_debye": 2.81, "shift_of_the_vacuum_level_on_adsorption_eV": -0.02, "structure": {"about": "In Å, from the slab's nearest atom, with z along the outward normal.", "cell_ang": [[11.866, 0.0, 0.0], [0.0, 11.866, 0.0], [0.0, 0.0, 28.0]], "adsorbate": ["C 1.60 2.22 4.28", "C 1.11 0.82 4.69", "C 2.09 -0.23 4.14", "C 1.03 0.72 6.21", "C -0.22 0.59 4.03", "C -0.73 0.42 2.81", "Co -1.89 1.62 3.81", "C -2.19 2.06 5.52", "O -2.38 2.35 6.61", "C -3.47 1.57 3.00", "O -4.49 1.55 2.48", "C -1.40 3.16 3.15", "O -1.15 4.19 2.70", "Co -1.62 -0.81 4.04", "C -0.68 -2.25 3.73", "O -0.09 -3.21 3.52", "C -1.95 -0.96 5.78", "O -2.16 -1.06 6.90", "C -3.11 -1.28 3.19", "O -4.08 -1.57 2.65", "H 2.61 2.38 4.67", "H 0.95 3.00 4.69", "H 1.63 2.33 3.20", "H 2.17 -0.16 3.05", "H 3.08 -0.06 4.57", "H 1.78 -1.24 4.40", "H 0.32 1.44 6.61", "H 0.71 -0.28 6.51", "H 2.00 0.92 6.65", "H -0.42 0.28 1.76"], "nearest_atoms_of_the_slab": ["O 0.00 0.00 0.00", "Mg -1.51 1.50 -0.05", "Mg -4.47 1.49 0.01", "Mg -4.46 -1.48 0.01", "Mg -1.49 4.46 0.00", "Mg -1.50 -1.49 -0.05", "Mg 1.49 1.50 -0.05", "O -2.96 0.00 0.01", "O 2.95 0.00 0.02", "Mg 1.49 -1.49 -0.04", "O 0.00 2.96 0.01", "O -2.97 -2.97 0.01", "O -5.95 2.98 0.00", "O -2.97 2.98 0.02", "O -5.95 0.00 0.01", "O 0.00 5.94 0.01", "O 2.96 2.97 0.02", "O -5.94 -2.97 0.01", "O -0.01 -2.96 0.01", "O -2.97 5.94 0.02", "Mg 1.48 4.46 -0.03", "Mg -4.46 4.46 -0.03", "Mg -7.42 1.49 -0.03"]}}, "orbital_levels_from_the_vacuum_eV": {"about": "A thin slab's edges differ from a thick crystal's, and may be those of either face. An empty level within 1.2 eV of the vacuum is left out.", "r²SCAN+rVV10": {"clean_slab_over_the_whole_zone": {"highest_filled": -5.45, "lowest_empty": -1.36}, "free_adsorbate": {"highest_filled": -6.08, "lowest_empty": -3.33}, "with_the_adsorbate_on_the_mesh": {"highest_filled": -5.43, "lowest_empty": -3.47, "shares_of_those_on_the_adsorbate": [0.0, 1.0]}}, "HSE06": {"clean_slab_over_the_whole_zone": {"highest_filled": -6.1, "lowest_empty": -1.22}, "free_adsorbate": {"highest_filled": -6.54, "lowest_empty": -2.63}, "with_the_adsorbate_on_the_mesh": {"highest_filled": -6.11, "lowest_empty": -2.75, "shares_of_those_on_the_adsorbate": [0.0, 1.0]}}}, "runs_below": "They are those on the slab with its adsorbate, and any that ran out of memory. The references' had like inputs, and are left out with their warnings. The first steps were stopped after six on purpose, which the DFT code can call a failure.", "run_times": ["relaxations with a learned potential, and not DFT (126 atoms): 53 s on one shared H100.", "search for poses with the learned potential PET-MAD-S 1.6.0 and D3, 2 runs (126 atoms): 1,447 to 1,538 s each on 16 vCPUs (AMD EPYC).", "r²SCAN+rVV10 first steps from several poses in the DFT code, 4 runs (126 atoms): 276 to 390 s each on 8 vCPUs (AMD EPYC).", "r²SCAN+rVV10 relaxation, 4 runs (126 atoms): 134 to 412 s each on 8 vCPUs (AMD EPYC, Intel Xeon).", "r²SCAN+rVV10 single point, 2 runs (126 atoms): 356 to 923 s each on 8 vCPUs (AMD EPYC, Intel Xeon).", "rev-vdW-DF2 and RPBE single points (126 atoms): 50 s on 8 vCPUs (Intel Xeon).", "HSE06 single point (126 atoms): 664 s on 8 vCPUs (AMD EPYC).", "run in the DFT code that needed more memory: 2,179 s on 8 vCPUs (Intel Xeon).", "ωB97M-V single point (126 atoms): 1,233 s on 16 vCPUs (AMD EPYC)."]}